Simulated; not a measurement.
{"formula": "Mg2NiO3", "space_group": "Immm", "property": "lattice thermal conductivity", "of": {"temperature_K": 300}, "method": {"name": "the phonons' Boltzmann equation with three-phonon, four-phonon and isotope scattering but none by spins, and wave-like tunnelling between branches, on forces from r²SCAN+U", "program": "The DFT code, phono3py 4.13 and FourPhonon 1.3, with our own scripts for the force constants", "known_error": "In our test of r²SCAN near 300 K on 44 crystals that are bonded in three dimensions, it lay typically 13% above single crystals' measured values and 50% above polycrystals', and one in ten was off by a factor of 2. None of those was a metal or a magnet, or held hydrogen."}, "notes": ["The crystal is taken as perfectly ordered, and any mixing of its elements on one kind of site, as in a solid solution, would usually lower the conductivity, and greatly if their masses differ widely.", "The conductivity is a mean over directions, for the perfect lattice as it is at 0 K, whether or not that survives to this temperature.", "The force constants were fitted to the forces in 76 randomly displaced supercells, with Born charges found by perturbation theory with PBEsol+U, on the crystal as relaxed in that, with a U of 6.2 eV on Ni.", "The strongest bonds set the cubic forces' share, which says little of a loosely held atom.", "The carriers' medians are weighted by the heat that each mode carries, and that of the free path needn't be the product of the other two. These medians follow whichever modes still carry the heat, so more scattering can raise them.", "Branches are counted from the lowest at each wavevector.", "The phonons' mesh has 2,210 wavevectors, and a listed mode's share of the heat is that of all its equivalent wavevectors together. The modes nearest Γ also stand for the longer waves that the mesh misses, so their shares, and those of the lowest frequencies, depend on the mesh.", "Tunnelling between branches is in the conductivity, and is left out of the shares of the heat and of the medians.", "The grains' walls are taken to scatter every phonon. The values by axis within one grain have the bulk crystal's tunnelling.", "The heat capacity and the diffusivity too are the vibrations' alone.", "Wavevectors q are in the reciprocal axes of the conventional cell.", "The remaining notes are on the crystal's structure and ground state.", "In our tests on oxides of divalent Mn or Ni, the gap in r²SCAN with a U was mostly too narrow, by up to 1.8 eV.", "r²SCAN+U can choose the wrong magnetic order, or give one to a crystal that really has none."], "structure": {"cell": {"a": 2.971, "b": 4.194, "c": 8.877}, "sites": [["Mg", "4i", 0, 0, 0.3348], ["Ni", "2a", 0, 0, 0], ["O", "2d", 0.5, 0, 0.5], ["O", "4j", 0.5, 0, 0.1681]], "relaxed_in": "r²SCAN+U (U = 2.4 eV on Ni)", "starting_structure": "a calculated one from the Open Quantum Materials Database"}, "values": {"conductivity_W_per_m_K": 32, "conductivity_by_axis_W_per_m_K": {"a": 35, "b": 34, "c": 28}, "isotopically_pure_conductivity_W_per_m_K": 34, "conductivity_in_100_nm_grains_W_per_m_K": 15, "conductivity_by_axis_within_one_100_nm_grain_W_per_m_K": {"a": 18, "b": 14, "c": 12}, "frequency_below_which_heat_is_carried_in_100_nm_grains_cm-1": {"50%": 174, "90%": 400}, "percent_of_heat_by_the_lowest_three_branches_in_100_nm_grains": 60, "lattice_thermal_diffusivity_mm2_per_s": 9.5, "isochoric_heat_capacity_MJ_per_m3_K": 3.41, "heat_carriers": {"median_free_path_nm": 160, "median_speed_km_per_s": 5.1, "median_lifetime_ps": 29, "percent_of_heat_capacity_that_carries_half_the_heat": 0.35}, "frequency_below_which_heat_is_carried_cm-1": {"50%": 85, "90%": 316}, "percent_of_heat_by_frequency_cm-1": {"0 to 50": 23, "50 to 100": 30, "100 to 150": 18, "150 to 200": 8, "200 to 250": 3, "250 to 300": 6, "300 to 350": 5, "350 to 400": 3, "over 400": 5}, "percent_of_heat_by_branch": {"1": 21, "2": 44, "3": 16, "4": 2, "5": 3, "6": 3, "7 to 18": 11}, "modes_that_carry_the_most_heat": [{"branch": 2, "at": "q = (0, 1/13, 0)", "equivalent_wavevectors": 2, "frequency_cm-1": 33, "speed_km_per_s": 5.3, "lifetime_ps": 620, "percent_of_heat": 5.8}, {"branch": 1, "at": "q = (0, 1/13, 0)", "equivalent_wavevectors": 2, "frequency_cm-1": 32, "speed_km_per_s": 5.3, "lifetime_ps": 600, "percent_of_heat": 5.6}, {"branch": 2, "at": "q = (1/17, 0, 0)", "equivalent_wavevectors": 2, "frequency_cm-1": 35, "speed_km_per_s": 5.3, "lifetime_ps": 480, "percent_of_heat": 5.2}, {"branch": 2, "at": "q = (0, 0, 1/5)", "equivalent_wavevectors": 2, "frequency_cm-1": 39, "speed_km_per_s": 5.2, "lifetime_ps": 380, "percent_of_heat": 4.7}, {"branch": 1, "at": "q = (1/17, 0, 1/5)", "equivalent_wavevectors": 4, "frequency_cm-1": 52, "speed_km_per_s": 5.1, "lifetime_ps": 210, "percent_of_heat": 3.8}, {"branch": 2, "at": "q = (1/17, 1/13, 1/5)", "equivalent_wavevectors": 8, "frequency_cm-1": 63, "speed_km_per_s": 5.2, "lifetime_ps": 110, "percent_of_heat": 3.5}, {"branch": 2, "at": "q = (1/17, 0, 1/5)", "equivalent_wavevectors": 4, "frequency_cm-1": 54, "speed_km_per_s": 5.2, "lifetime_ps": 130, "percent_of_heat": 2.4}, {"branch": 3, "at": "q = (0, 1/13, 1/5)", "equivalent_wavevectors": 4, "frequency_cm-1": 84, "speed_km_per_s": 8.5, "lifetime_ps": 46, "percent_of_heat": 2.3}], "heat_capacity_weighted_anharmonic_linewidth_percent_of_frequency": 0.92, "cubic_forces_at_classical_thermal_displacements_percent_of_harmonic": 15, "four_phonon_percent_of_heat_carrying_phonons_scattering": 6, "tunnelling_percent_of_conductivity": 1}, "ground_state": {"method": "r²SCAN+U", "program": "dft", "energy_above_hull_meV_per_atom": 3, "magnetic_order": "antiferromagnetic"}, "notes_on_the_results": {"notes": ["The forces are those of the antiferromagnetic state that was calculated, at 0 K. Its spins then have less symmetry than the crystal, so the fit averages the force constants over their domains, and misses the harmonic forces by 0.6%. Heat that the spins carry is left out, and so is their scattering of phonons. That scattering would lower the lattice's part, above all where the spins are disordered. In our test at 300 K, MnF₂, MnO and MnTe, and NiO and Fe₂O₃ with a U, came out at 0.7 to 1.4 times their measured conductivities, but Cr₂O₃ at 3.4 times.", "The conductivity would be 7% higher without four-phonon scattering, and unchanged in the relaxation-time approximation.", "Our own correction for the longest sound waves, which phono3py's mesh samples poorly, gives 15% of the conductivity.", "By the fitted force constants, the lowest optical mode at Γ is 233 cm⁻¹, moving the atoms mostly along a, with 56% of its kinetic energy on Ni and 37% on Mg; and the lowest mode of the waves that double the cell, at the zone-boundary point q = (0, 0, 1), is 155 cm⁻¹, moving the atoms mostly along a, with 81% of its kinetic energy on Ni and 12% on O.", "A separate calculation of its harmonic spectrum, by frozen waves, found no imaginary mode at its own wavevectors."]}, "run_times": {"this_property": ["Drawing of randomly displaced supercells: 2 s on 4 vCPUs (Intel Xeon).", "r²SCAN+U single point, 78 runs (spin-polarised): from 9 s (36 atoms, 12 k-points) to 50 s (60 atoms, 10 k-points) on 16 vCPUs, summing to 22 min.", "r²SCAN+U single point, 2 runs (36 atoms, 2×2×2 k-mesh, spin-polarised): 17 to 18 s each on 4 vCPUs (AMD EPYC).", "PBEsol+U single point (12 atoms, 120 k-points, spin-polarised): 13 s on 4 vCPUs (AMD EPYC).", "PBEsol+U single point (12 atoms, 400 k-points, spin-polarised): 11 s on 16 vCPUs (AMD EPYC).", "PBEsol+U relaxation (12 atoms, 120 k-points, spin-polarised, 5 steps): 7 s on 16 vCPUs (AMD EPYC).", "PBEsol+U single point with band energies, 3 runs (12 atoms, 400 k-points, spin-polarised): from 9 s (bands at 35 k-points) to 14 s (bands at 169 k-points) on 16 vCPUs (AMD EPYC), summing to 32 s.", "PBEsol+U DFPT permittivity and Born charges with their ground state (12 atoms, 120 k-points, 320-point k-mesh for the field's response in a reduced basis, 512-point k-mesh for the sum of the electric susceptibility, spin-polarised): 3.5 min on 16 vCPUs (AMD EPYC).", "phono3py and FourPhonon, phonon Boltzmann transport with three-phonon scattering and randomly sampled four-phonon processes, after a fit of force constants to given forces (6 atoms, 2,210 three-phonon q-points): 6.6 min on 16 vCPUs (AMD EPYC).", "Together these used 8.8 vCPU-hours."]}}